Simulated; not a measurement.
{"formula": "ZnGa2Se3S", "space_group": "P1", "property": "elastic stiffness", "method": {"name": "r²SCAN, from the stresses under strains of about 1% with the atoms relaxed, at 0 K", "program": "dft", "known_error": "In our tests of r²SCAN on semiconductors and insulators without moments, the bulk modulus was typically 6% from the measured one (167 crystals), and the shear modulus 4%, mostly too high (57)."}, "notes": ["The constants are the independent ones, in Voigt's notation, with x along a and y in the plane of a and b.", "The first three moduli are a polycrystal's, as Hill's means of Reuss's and Voigt's bounds, and they give the sound speeds and the Debye temperature. The hydrostatic bulk modulus is a single crystal's, in the limit of zero pressure. The minimum conductivity is Cahill's estimate of what vibrations alone would carry in the same solid fully disordered, at high temperature, and isn't the crystal's.", "An elastically stable crystal can still have unstable vibrations.", "The remaining notes are on the crystal's structure and ground state.", "The gap in r²SCAN is typically 20 to 30% too narrow, by our tests."], "values": {"bulk_modulus_GPa": 46.0, "shear_modulus_GPa": 28.5, "young_modulus_GPa": 71.0, "poisson_ratio": 0.24, "elastically_stable": true, "elastic_constants_GPa": {"C11": 68.5, "C12": 32.1, "C13": 35.8, "C22": 67.8, "C23": 35.6, "C33": 73.0, "C44": 39.8, "C55": 39.9, "C66": 39.1, "C14": 0.4, "C15": -3.3, "C16": 2.8, "C24": 2.7, "C25": 0.2, "C26": 1.8, "C34": 2.8, "C35": -3.2, "C36": 0.3, "C45": -0.2, "C46": 0.1, "C56": 0.4}, "density_g_per_cm3": 4.81, "hydrostatic_bulk_modulus_GPa": 45.8, "bulk_modulus_bounds_GPa": [45.8, 46.3], "shear_modulus_bounds_GPa": [26.3, 30.8], "universal_anisotropy_index": 0.87, "bulk_over_shear_modulus": 1.61, "young_moduli_along_x_y_z_GPa": [46.4, 46.0, 47.3], "linear_compressibilities_along_x_y_z_per_TPa": [7.8, 7.92, 6.11], "longitudinal_sound_speed_km_per_s": 4.18, "transverse_sound_speed_km_per_s": 2.44, "mean_sound_speed_km_per_s": 2.7, "debye_temperature_K": 281, "minimum_lattice_thermal_conductivity_W_per_m_K": 0.62}, "structure": {"cell": {"a": 5.497, "b": 5.516, "c": 6.636, "alpha": 114.56, "beta": 113.7, "gamma": 90.62}, "sites": [["Zn", "1a", 0, 0, 0], ["Ga", "1a", 0.5117, 0.5116, 0.0023], ["Ga", "1a", 0.7547, 0.2665, 0.51], ["Se", "1a", 0.1374, 0.1189, 0.7362], ["Se", "1a", 0.3802, 0.8766, 0.2702], ["Se", "1a", 0.8995, 0.4077, 0.2699], ["S", "1a", 0.6274, 0.6269, 0.7513]], "relaxed_in": "r²SCAN", "starting_structure": "a calculated one from the Open Quantum Materials Database"}, "ground_state": {"method": "r²SCAN", "program": "dft", "energy_above_hull_meV_per_atom": 4, "magnetic_order": "none"}, "run_times": {"this_property": ["r²SCAN relaxation in a fixed cell for the elastic constants, 12 runs (7 atoms, 150 k-points): from 20 s to 29 s (both of those: 4 steps) on 16 vCPUs (AMD EPYC), summing to 4.7 min."]}}